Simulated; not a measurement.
{"material": "amorphous Zn₅₅Sn₂₁Ga₁₃Al₁₁ oxide", "nominal_atomic_percent": {"Al": 4.72, "Ga": 5.58, "O": 57.08, "Sn": 9.01, "Zn": 23.61}, "how_its_cells_were_made": "The learned potential PET-MAD-S 1.6 cooled 6 melts of about 99 atoms (starting temperature 3100 to 3500 K) at 69 to 230 K/ps, with its pressure corrected to DFT's, to 45% of their starting temperature, and then to 300 K in a few ps. VASP, in r²SCAN+rVV10 without spin, then relaxed each glass's atoms and volume at 0 K. Springs kept the hot anions from pairing. So fast a quench leaves more disorder than a real glass has, and the composition may really crystallise or unmix.", "cell": "Number 6 of 6. One cell's values scatter about the glass's.", "atoms_in_the_cell": {"Al": 4, "Ga": 6, "O": 56, "Sn": 9, "Zn": 23}, "structure": {"method": "A learned potential's quench, last relaxed in r²SCAN+rVV10 by our DFT code.", "cubic_cell_side_angstrom": 10.496, "positions_angstrom": {"Al": [[10.0, 4.38, 7.23], [8.81, 9.21, 4.64], [8.13, 6.91, 6.66], [10.09, 1.23, 3.62]], "Ga": [[9.45, 4.18, 1.96], [5.0, 3.65, 4.75], [6.82, 9.64, 2.05], [2.0, 8.63, 9.91], [6.88, 0.25, 9.83], [1.65, 0.28, 1.07]], "O": [[6.81, 3.28, 4.15], [8.83, 0.47, 4.6], [5.38, 5.79, 10.29], [3.63, 6.57, 1.54], [3.16, 4.36, 5.07], [9.48, 7.52, 8.19], [1.46, 6.87, 3.38], [9.31, 5.35, 3.36], [4.25, 1.95, 4.41], [6.74, 5.83, 2.53], [3.2, 3.76, 10.38], [6.89, 6.71, 7.94], [1.9, 6.77, 6.18], [4.58, 9.34, 6.76], [5.49, 8.39, 2.63], [0.16, 4.57, 0.62], [4.58, 4.32, 2.97], [1.74, 4.07, 2.8], [7.14, 7.8, 0.56], [0.87, 5.12, 8.26], [7.08, 6.06, 5.37], [9.31, 2.55, 2.83], [5.59, 2.52, 1.12], [0.5, 1.76, 0.44], [7.83, 8.51, 5.9], [8.33, 8.7, 2.98], [6.37, 0.69, 2.99], [9.75, 7.21, 0.84], [10.28, 0.54, 7.51], [9.51, 5.79, 6.1], [6.13, 3.52, 9.06], [3.02, 9.51, 4.54], [1.94, 9.08, 8.07], [2.88, 0.61, 10.04], [4.12, 6.95, 4.41], [7.85, 3.84, 1.01], [8.97, 4.78, 8.71], [0.26, 10.42, 2.58], [10.42, 8.73, 5.25], [5.45, 3.93, 6.54], [0.4, 9.67, 10.34], [8.79, 3.3, 6.36], [6.75, 0.98, 6.44], [1.01, 1.36, 4.67], [2.34, 9.0, 1.42], [5.62, 9.96, 0.58], [3.07, 1.2, 7.08], [8.24, 1.55, 9.14], [3.91, 8.37, 9.58], [2.68, 1.61, 2.05], [0.95, 3.52, 6.47], [8.1, 0.17, 0.93], [7.4, 9.54, 8.59], [3.73, 5.58, 8.13], [5.29, 0.94, 8.87], [1.59, 6.84, 10.2]], "Sn": [[2.33, 4.97, 6.85], [1.7, 3.21, 0.99], [5.87, 4.51, 1.36], [3.04, 5.6, 3.34], [8.21, 4.52, 4.83], [5.67, 5.2, 8.17], [5.13, 7.86, 0.61], [3.65, 10.23, 8.39], [10.27, 6.09, 9.62]], "Zn": [[1.22, 9.8, 4.23], [0.36, 6.79, 4.98], [2.34, 2.61, 4.03], [3.23, 5.71, 10.1], [4.61, 1.46, 2.49], [3.33, 8.02, 5.93], [8.23, 6.89, 2.03], [4.28, 2.07, 10.17], [1.21, 1.58, 6.67], [8.57, 1.39, 7.08], [1.1, 7.32, 1.61], [7.58, 1.91, 1.8], [5.78, 2.26, 7.52], [3.55, 8.53, 2.97], [7.85, 7.87, 9.31], [3.94, 0.42, 5.51], [8.02, 3.38, 9.59], [5.97, 6.88, 3.96], [6.51, 9.55, 6.92], [7.05, 1.38, 4.62], [9.58, 9.37, 1.29], [10.07, 0.79, 9.49], [0.1, 9.04, 7.38]]}}, "density": {"method": "The volume that VASP's r²SCAN+rVV10 gave after the learned potential's quench.", "known_error": "It was 4% from the measured density (root mean square) in 45 oxide glasses and dense films.", "g_per_cm3": 5.74}, "thermal_conductivity": {"method": "Calculated by the harmonic theory of Allen and Feldman, in r²SCAN+rVV10 without spin, by our plane-wave PAW DFT code. That relaxed the cell's atoms again at its volume, to 0.003 eV/Å, and found its force constants by perturbation theory, at 500 eV and Γ. They were interpolated to 4×4×4 wavevectors, with the long-ranged forces of the Born charges. A mode's diffusivity sums its couplings to the others by the heat flux, and we gave that sum's delta function a Gaussian's standard deviation of 1.1 meV, which is four spacings of the lower half of the modes. The modes have Bose–Einstein statistics, and the structure is frozen at every temperature. Anharmonicity, the long free paths of sound waves, any electrons' heat and a film's interfaces are left out.", "known_error": "It usually reads low, and it failed its check on films. For about 55 bulk oxide glasses at room temperature, it gave a median 0.8 of the measured value, and 0.65 to 1.1 for eight in ten. About a quarter of those were measured as diffusivities, which we multiplied by our own heat capacities. For 19 oxide and nitride films the median was 0.8 too, but that range was 0.5 to 1.6, and it predicted the changes between one laboratory's films no better than assuming none. In–Zn and In–Ga–Zn oxides read 0.45 to 0.75, and no oxide of Hf or Zr could be checked. Other temperatures are nearly unchecked, and the cold values can be much lower still, as Si₃N₄'s was at 100 K.", "at_300_k_w_per_m_k": 0.833, "along_x_y_and_z_at_300_k_w_per_m_k": [0.846, 0.814, 0.838], "by_temperature_w_per_m_k": {"100 K": 0.456, "150 K": 0.606, "200 K": 0.71, "250 K": 0.782, "300 K": 0.833, "400 K": 0.895, "500 K": 0.928, "600 K": 0.949}}, "dielectric_response": {"method": "Perturbation theory in r²SCAN+rVV10 by our DFT code, on a shifted 2×2×2 mesh, with the ions' part from the harmonic modes at Γ. One soft mode can dominate that part in a cell.", "known_error": "These weren't themselves checked against measurements. In 356 oxide cells both constants were a median 2% above those of a method in VASP, whose static constant erred by about 25% against measured oxides. That one was 1.6 to 1.8 times too high for five of nine films with much La or Zr, and only 0.4 to 0.6 of the four highest measured constants, those of Nb₂O₅, SrTa₂O₆, LaLuO₃ and a bismuth borate.", "electronic_dielectric_constant": 4.05, "static_dielectric_constant": 12.8, "mean_born_charges_e": {"Al": 2.82, "Ga": 3.0, "O": -2.04, "Sn": 3.9, "Zn": 2.16}}, "notes_on_the_results": {"remarks": ["1 of the 6 melts showed Bragg peaks at first, and ended amorphous only when cooled again, faster."]}, "run_times": ["r²SCAN+rVV10 relaxation, perturbation theory with a field and Allen–Feldman sums in our DFT code (98 atoms): 422 s on 16 vCPUs (AMD EPYC)."]}